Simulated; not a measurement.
{"formula": "Sc3SbTe2", "space_group": "Immm", "property": "Bader charges", "method": {"name": "r²SCAN+rVV10, with Bader's analysis of the density", "program": "our DFT code", "known_error": "In our tests on over 100 crystals, our DFT code's and VASP's mean charges of an element differed by 0.01 e in the median, and by about 0.3 e at most, in perchlorates, where our DFT code's match a calculation with all the electrons."}, "notes": ["A Bader charge is not an oxidation state: in a salt it's usually smaller, and in an alloy it also counts how the atoms share the space.", "Our own script averages the atoms' charges, and gives any maximum of the density on a bond between two like atoms of a non-metal or metalloid to those atoms.", "Electrons between the atoms, as in an electride, count as an atom's unless the density has a maximum there.", "The values leave out spin–orbit coupling."], "values": {"mean_charges_e": {"Sc": 1.54, "Sb": -1.76, "Te": -1.43}, "mean_basin_volumes_Å3": {"Sc": 12.4, "Sb": 38.2, "Te": 37.8}}, "structure": {"cell": {"a": 4.147, "b": 5.846, "c": 12.47}, "sites": [["Sc", "2a", 0, 0, 0], ["Sc", "4i", 0, 0, 0.3416], ["Sb", "2d", 0.5, 0, 0.5], ["Te", "4j", 0.5, 0, 0.1692]], "relaxed_in": "r²SCAN+rVV10", "starting_structure": "a calculated one from the Alexandria database"}, "ground_state": {"method": "r²SCAN+rVV10", "program": "our DFT code", "energy_above_hull_meV_per_atom": 42, "magnetic_order": "none"}, "run_times": {"this_property": ["Our DFT code, r²SCAN+rVV10 single point with Bader charges (6 atoms, 576 k-points): 24 s on 4 vCPUs (AMD EPYC)."]}}